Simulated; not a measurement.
{"formula": "Sr2NiBiN", "space_group": "P4/mmm", "property": "optical response and colour of a metal", "method": {"name": "r²SCAN", "program": "dft", "known_error": "In our tests on 21 metals, its reflectance near 633 nm missed the measured one by 4 percentage points in the median, but by 19 to 28 in copper, TiN and AuAl₂, and in an earlier test by 38 in VN."}, "notes": ["The spectrum is that of independent particles, without local fields or spin–orbit coupling. The free electrons' damping isn't calculated, but taken as 0.1 eV. The transitions between bands are smeared by 0.1 eV, and their lifetimes, which would smooth peaks and dips, are left out.", "The lowest plasmon is taken as the first energy at which ε₁ rises through zero with an ε₂ under 2, or under 5 if that zero is sharp. The strongest peak of energy loss can lie far higher."], "caution": "Some of these results are doubtful; see the notes after them.", "structure": {"cell": {"a": 5.752, "c": 3.551}, "sites": [["Sr", "2e", 0, 0.5, 0.5], ["Ni", "1a", 0, 0, 0], ["Bi", "1c", 0.5, 0.5, 0], ["N", "1b", 0, 0, 0.5]], "relaxed_in": "r²SCAN", "starting_structure": "a calculated one from the Alexandria database"}, "values": {"unscreened_plasma_energy_of_free_electrons_eV": 4.34, "least_unscreened_plasma_energy_over_polarisations_eV": 1.06, "polarisation_of_plasmon_and_onset": "along c", "lowest_plasmon_eV": 5.65, "interband_onset_eV": 0.72, "reflectance_percent": {"450 nm": 36, "550 nm": 47, "633 nm": 48, "650 nm": 49}, "permittivity_at_633_nm": {"ε1": 4.8, "ε2": 4.3}, "interband_ε2": {"0.5 eV": 3.7, "0.75 eV": 3.8, "1 eV": 4.1, "1.25 eV": 4.2, "1.5 eV": 3.0, "2 eV": 4.2, "3 eV": 9.7, "5 eV": 5.8}, "colour_CIELAB": {"L*": 74, "a*": -3, "b*": 10, "C*": 11}, "sunlight_absorbed_by_an_opaque_piece_percent": 54, "daylight_through_a_10_nm_film_percent": 46, "width_of_hyperbolic_range_eV": 2.13, "absorption_of_a_small_sphere_in_water_um2_per_um3": {"400 to 700 nm": 22, "700 to 1350 nm": 2.7}, "mean_interband_ε2_from_800_to_2500_nm": 3.8}, "ground_state": {"method": "r²SCAN", "program": "dft", "energy_above_hull_meV_per_atom": 78, "magnetic_order": "none"}, "notes_on_the_results": {"notes": ["A reflectance is a flat surface's at normal incidence, and the colour is that of its mirror reflection in daylight. They and ε are means over polarisations. The film is free-standing, and the sunlight is AM1.5G. The sphere is far smaller than the wavelength, and a value for a range is a mean over photon energy.", "The crystal is so anisotropic that the film is calculated from the whole tensor of ε, and not from its mean. The film's value is the daylight that passes through flat grains which are much wider than the wavelength, averaged over all their orientations, for unpolarised light that falls face on. A single crystal 10 nm thick would pass 34 to 55%, depending on its orientation. A film whose grains are far smaller than its thickness would pass 47%, by Bruggeman's effective medium. We haven't tested either model of the grains against a measured film, and grains of a size between them can give a value outside both.", "The free electrons' plasma energy is 4.34 eV (1.1 across c and 7.4 along c). The plasmon is given for light polarised along c, where the crystal conducts best. That polarisation's ε₁ first rises through zero at 3.11 eV, but with an ε₂ of 4.3 that is too damped to count as a plasmon. With such a loss a zero counts only if its width is under a fifth of its energy, and this one's width is 2.51 eV. The lowest zero that is sharp, or has little loss, is the plasmon at 5.65 eV. By axis, the lowest plasmons are: none under 8 eV (a zero at 0.29 eV is too damped) across c and 5.65 eV (a zero at 3.11 eV is too damped) along c.", "Up to 8 eV, the mean ε₂ of the transitions between bands has local peaks of 4.5 at 1.1 eV, 10 at 3.1 eV and 8.7 at 4.2 eV. For light polarised along c, the ε₂ of the transitions between bands first reaches 1 at 0.72 eV. A clear window, in which it stays under 1 just above the plasmon, is looked for only where the plasmon lies under 5 eV.", "At 633 nm, by axis, ε is 12 + 4.4i across c and −9.6 + 3.9i along c. Depending on the polarisation, it reflects 32% across c and 80% along c, a contrast of 48 points.", "Between 0.5 and 5 eV, a small sphere of it in water absorbs with its most prominent peak at 2.52 eV, where its cross-section for each volume is 44 μm² per μm³ and ε is −3.3 + 2.3i for the polarisation that absorbs most. By 5 eV that cross-section has risen further, to 63. The sphere's plasmon needs ε₁ near −3.5 and a small ε₂.", "From 0.46 eV to 2.59 eV the crystal is hyperbolic: ε₁ is negative for one polarisation and positive for another, and in both larger in size than ε₂. The loss matters least at 1.40 eV, where ε is 8.5 + 2.3i across c and −22 + 7.3i along c. Its lower end is set by the positive ε₁, and just beyond it ε is 6.7 + 6.7i across c. Its upper end is set by the negative ε₁, and just beyond it ε is −2.2 + 2.3i along c.", "Its free electrons move almost only along one direction. Such a metal often opens a gap by a Peierls distortion, which needs a larger cell or less symmetry than the relaxation allows."]}, "run_times": {"this_property": ["r²SCAN single point with independent-particle optics (5 atoms, 504 k-points, 252-point k-mesh for the optics, 79 bands, k·p interpolation between the k-points): 40 s on 4 vCPUs (Intel Xeon)."]}}